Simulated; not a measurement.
{"reaction": "Ir(C5Me5)(C2H4)2 + H2 → IrH(C2H4)2 + C5Me5H", "what": "Exchange of C5Me5 in bis(ethylene)(pentamethylcyclopentadienyl)iridium with H2, in the gas", "ligands": {"C5Me5": "pentamethylcyclopentadienyl", "C2H4": "ethylene"}, "about": "Each species is calculated as one uncharged molecule in vacuum, in its lowest form found, whatever its form in a real solid, liquid or vapour. Molecules are chosen to fill series, and some have never been made.", "series": ["Exchange of X in Ir(C2H4)2X with H2, in the gas"], "method": {"program": "The DFT code, in Gaussian basis sets, with all electrons and scalar relativity (X2C).", "structures": "Shapes, conformers and spins were searched with the learned potential OrbMol-v2. The lowest few of each spin were then relaxed in PBE0-D3(BJ), which also gave the harmonic vibrations. That used x2c-TZVPPall on C and H, and the energies' basis on other atoms.", "energies": "Single points on those structures, each with a search for lower electronic states, in x2c-TZVPPall (quadruple zeta from K on) with added diffuse functions, and with no counterpoise correction. Open shells are unrestricted, and so is a singlet where that lowers it. Each species has the spin that is lowest in ωB97M-V, which is the main method. ωB97M(2) is a double hybrid. Its second-order term can fail badly for a partly filled d shell, above all in the first row.", "CCSD(T)": "On restricted Hartree–Fock orbitals, in x2c-TZVPPall, plus MP2's change on going to x2c-QZVPPall with added diffuse functions. Hf to Hg instead have cc-pwCVTZ-PP and cc-pwCVQZ-PP, with core potentials. The valence is correlated, with any shells just under it, and the rest is frozen. It isn't extrapolated to a complete basis.", "thermal_terms": "An ideal gas at 1 bar, of rigid rotors with PBE0-D3(BJ)'s unscaled harmonic vibrations. The entropy of modes under about 100 cm⁻¹ is damped by Grimme's formula. Only one conformer counts, so entropies and free energies of floppy molecules are rough. All the methods share these terms, and the spin–orbit shift.", "charges_and_bond_orders": "Intrinsic charges and spin populations come from the DFT code's own form of intrinsic atomic orbitals, and bond orders are Wiberg–Mayer indices in similar orbitals.", "spin_orbit_coupling": "Its shift is that of self-consistent two-component PBE0, in a triple-zeta basis with spin–orbit core potentials on heavy atoms. A light degenerate radical has its first-order lowering instead, and a free F, Cl or Br atom has its hydride's shift plus that lowering (an atom's from the DFT code's built-in PBE atom)."}, "check_against_measurements": "This reaction counts as unchecked, as the check had too few cases like it. On 30 measured exchange enthalpies (nearly all the mean, per ligand, of replacing all of a centre's halides, methyls or hydrides with HF or water), ωB97M-V is off by a mean of 5 kJ/mol (11%), and passes the marks that were set beforehand.", "check_of_the_search": "Of 139 random reactions that were searched again, with 2.5 times the effort and other random starts, 0 of 263 species and 2 of 32 saddles came out over 4 kJ/mol lower. The largest fall in a barrier was 41 kJ/mol (13%). The reaction enthalpies moved by a mean of 0.1 kJ/mol (0.04%). That leaves out 1 whose repeat hadn't ended.", "products_less_reactants": {"enthalpy_at_298_K_kJ_per_mol": {"ωB97M-V": 214.0, "PBE0-D3(BJ)": 202.9, "r²SCAN-D4": 191.5, "ωB97M(2)": 245.1, "CCSD(T)": 217.5}, "agreement": "The 5 values agree on its sign. They span 54 kJ/mol, or 25% of ωB97M-V's.", "its_parts_kJ_per_mol": {"ωB97M-V electronic energy": 204.1, "spin–orbit shift": 0.5, "PBE0-D3(BJ) zero-point energy": 14.3, "heating to 298 K": -4.9}, "PBE0-D3(BJ)_entropy_at_298_K_J_per_mol_K": 90, "ωB97M-V_Gibbs_energy_at_1_bar_kJ_per_mol": {"298 K": 187, "500 K": 169, "700 K": 152}, "D3(BJ)_dispersion's_part_of_PBE0's_value_kJ_per_mol": 36.0}, "barrier": {"path": "One step, in the reactant's spin, in which one molecule of the co-reactant binds to the centre, and passes a hydrogen to the leaving ligand's donor atom. No other mechanism was searched, and one may be faster. Oxidative addition followed by reductive elimination, a common path on a centre with d electrons to spare, wasn't searched.", "no_result": "The learned potential OrbMol-v2 found a saddle point, but neither PBE0-D3(BJ) nor ωB97M-V gave one from it that joins these reactants and products. That doesn't show that there is none."}, "species": [{"species": "Ir(C5Me5)(C2H4)2", "name": "bis(ethylene)(pentamethylcyclopentadienyl)iridium", "formula": "C14H23Ir", "spin": "singlet", "spins_tried": ["singlet", "triplet"], "starts_relaxed": {"by the learned potential": 38, "by DFT, until clearly higher": 3}, "in_PBE0-D3(BJ)": {"bonds_to_the_centre": [{"ligand": "C5Me5", "count": 1, "binds": "by 5 of its 5 possible donor atoms", "distances_Å": {"Ir–C": [2.175, 2.223, 2.227, 2.247, 2.25]}, "sum_of_those_bonds'_orders": 1.24, "ligand's_intrinsic_charge_e": -0.26}, {"ligand": "C2H4", "count": 1, "binds": "by 2 of its 2 possible donor atoms", "distances_Å": {"Ir–C": [2.095, 2.096]}, "sum_of_those_bonds'_orders": 1.18, "ligand's_intrinsic_charge_e": -0.31}, {"ligand": "C2H4", "count": 1, "binds": "by 2 of its 2 possible donor atoms", "distances_Å": {"Ir–C": [2.106, 2.106]}, "sum_of_those_bonds'_orders": 1.14, "ligand's_intrinsic_charge_e": -0.31}], "angles_degrees": {"C2H4–Ir–C2H4": [94], "C2H4–Ir–C5Me5": [133]}, "centre's_charge_e": {"intrinsic": 0.87, "Bader": 0.6}, "dipole_moment_D": 2.8, "highest_filled_level_eV": -5.43, "orbital_gap_eV": 5.14, "zero_point_energy_kJ_per_mol": 872.1, "entropy_at_298_K_J_per_mol_K": 571, "strongest_harmonic_infrared_bands_[cm⁻¹,km/mol]": [[1187, 36], [3041, 158], [3111, 142], [3142, 63], [3201, 76]], "atoms_Å": "Ir 0.000 0.000 0.000; C -0.200 -3.139 -0.961; C -0.873 -1.818 -0.814; C -1.690 -1.412 0.301; C -1.984 -2.226 1.513; C -2.243 -0.138 -0.018; C -3.188 0.643 0.825; C -1.798 0.233 -1.332; C -2.209 1.459 -2.068; C -0.966 -0.807 -1.837; C -0.383 -0.890 -3.203; H 0.683 -3.069 -1.596; H -0.874 -3.872 -1.413; H 0.117 -3.535 0.004; H -2.215 -1.593 2.369; H -1.134 -2.850 1.787; H -2.840 -2.887 1.344; H -3.041 0.435 1.884; H -3.064 1.716 0.678; H -4.225 0.396 0.576; H -3.137 1.287 -2.621; H -1.447 1.768 -2.784; H -2.383 2.294 -1.389; H -1.063 -1.404 -3.890; H -0.184 0.101 -3.610; H 0.559 -1.439 -3.200; C 2.027 -0.474 -0.249; C 1.589 -0.867 1.055; H 2.700 0.371 -0.348; H 2.186 -1.235 -1.008; H 1.423 -1.921 1.264; H 1.938 -0.314 1.921; C 0.159 1.635 1.318; C 0.586 2.023 0.012; H -0.809 1.966 1.684; H 0.898 1.527 2.105; H 1.640 2.202 -0.168; H -0.063 2.643 -0.599"}}, {"species": "H2", "name": "hydrogen", "formula": "H2", "smiles": "[H][H]", "spin": "singlet"}, {"species": "IrH(C2H4)2", "name": "bis(ethylene)hydridoiridium", "formula": "C4H9Ir", "spin": "singlet", "spins_tried": ["singlet", "triplet"], "starts_relaxed": {"by the learned potential": 38, "by DFT, until clearly higher": 3}, "in_PBE0-D3(BJ)": {"bonds_to_the_centre": [{"ligand": "H", "count": 1, "distances_Å": {"Ir–H": 1.525}, "bond_order": 0.92, "relaxed_force_constant_N_per_m": 357, "ligand's_intrinsic_charge_e": 0.02}, {"ligand": "C2H4", "count": 2, "binds": "by 2 of its 2 possible donor atoms", "distances_Å": {"Ir–C": [2.09, 2.13]}, "sum_of_those_bonds'_orders": 1.16, "ligand's_intrinsic_charge_e": -0.19}], "angles_degrees": {"C2H4–Ir–C2H4": [175], "C2H4–Ir–H": [93]}, "centre's_charge_e": {"intrinsic": 0.35, "Bader": 0.31}, "dipole_moment_D": 0.83, "highest_filled_level_eV": -5.64, "orbital_gap_eV": 4.05, "zero_point_energy_kJ_per_mol": 303.2, "entropy_at_298_K_J_per_mol_K": 354, "strongest_harmonic_infrared_bands_[cm⁻¹,km/mol]": [[432, 24], [983, 20], [1254, 62], [1532, 15], [3092, 16]], "atoms_Å": "Ir 0.000 0.000 0.000; H -0.621 1.202 -0.704; C 0.423 -1.398 -1.496; C 0.909 -0.153 -1.920; H 1.107 -2.124 -1.054; H -0.478 -1.828 -1.918; H 0.383 0.406 -2.683; H 1.962 0.092 -1.824; C 0.052 0.479 2.034; C -1.231 0.777 1.554; H 0.228 -0.456 2.566; H 0.772 1.262 2.249; H -2.056 0.091 1.718; H -1.525 1.806 1.387"}}, {"species": "C5Me5H", "name": "pentamethylcyclopentadiene", "formula": "C10H16", "smiles": "CC1=C(C)C(C)C(C)=C1C", "spin": "singlet"}], "run_times": ["search over shapes, conformers and spins, with the learned potential OrbMol-v2, 4 runs (2 to 38 atoms): 10 to 330 s each on 4 vCPUs (AMD EPYC).", "PBE0-D3(BJ) relaxations and vibrations, in the DFT code (38 atoms): 621 s on 16 vCPUs (AMD EPYC).", "single points in four functionals, with PBE0's charges and bond orders, in the DFT code (38 atoms): 295 s on 16 vCPUs (AMD EPYC).", "PBE0-D3(BJ) relaxations and vibrations, in the DFT code (2 atoms): 3 s on 4 vCPUs (AMD EPYC).", "single points in four functionals, with PBE0's charges and bond orders, in the DFT code (2 atoms): 10 s on 4 vCPUs (AMD EPYC).", "PBE0-D3(BJ) relaxations and vibrations, in the DFT code, 2 runs (14 to 26 atoms): 76 to 262 s each on 8 vCPUs (AMD EPYC).", "single points in four functionals, with PBE0's charges and bond orders, in the DFT code, 2 runs (14 to 26 atoms): 93 to 244 s each on 8 vCPUs (AMD EPYC).", "PBE0 single points without and with spin–orbit coupling, in the DFT code (38 atoms): 30 s on 16 vCPUs (AMD EPYC).", "CCSD(T) in a triple-zeta basis, and MP2 in a quadruple-zeta one, in the DFT code (38 atoms): 141 s on one H200.", "PBE0 single points without and with spin–orbit coupling, in the DFT code, 2 runs (2 to 14 atoms): 3 to 14 s each on 4 vCPUs (AMD EPYC).", "CCSD(T) in a triple-zeta basis, and MP2 in a quadruple-zeta one, in the DFT code (2 atoms): 3 s on 4 vCPUs (AMD EPYC).", "CCSD(T) in a triple-zeta basis, and MP2 in a quadruple-zeta one, in the DFT code (14 atoms): 85 s on 16 vCPUs (AMD EPYC).", "PBE0 single points without and with spin–orbit coupling, in the DFT code (26 atoms): 14 s on 8 vCPUs (AMD EPYC).", "CCSD(T) in a triple-zeta basis, and MP2 in a quadruple-zeta one, in the DFT code (26 atoms): 394 s on 32 vCPUs (AMD EPYC).", "search for the saddle point, with the learned potential OrbMol-v2 (40 atoms): 1,786 s on 4 vCPUs (AMD EPYC).", "PBE0-D3(BJ) saddle search and vibrations, in the DFT code (40 atoms): 2,523 s on 16 vCPUs (AMD EPYC).", "ωB97M-V saddle search, relaxations and vibrations, in the DFT code (40 atoms): 381 s on 32 vCPUs (AMD EPYC)."]}